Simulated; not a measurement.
{"formula": "MgInMoF6", "space_group": "P-31c", "property": "dielectric response", "method": {"name": "r²SCAN+U (U = 2.7 eV on Mo) finite displacements for the vibrations and the Born charges, by forces and Berry phases, and HSE06 perturbation theory for the electronic permittivity, at 0 K, in its magnetic order", "program": "dft", "known_error": "In our tests of this method on magnetic insulators in which HSE06 gave a value, most of them with a U, the electronic permittivity was typically 5% from the measured one (12 crystals, whose mean errors reached 10%), and the static one typically 7% (15, many measured at room temperature, whose mean errors reached 21%), but no tested crystal had a moment on a 4d or 5d metal."}, "notes": ["Perturbation theory here doesn't take r²SCAN with spin, so the electronic permittivity is HSE06's, on the same structure.", "The indices and the reflectance, at normal incidence, hold well below the gap and above the vibrations, and the polarisability is by Clausius and Mossotti's relation. A single permittivity is a mean over directions, and the single index and the reflectance follow from the mean electronic permittivity. The principal indices are listed lowest first, and the birefringence is their spread.", "Tensors have x along a and y in the plane of a and b, and a Born tensor is that of the atom at its site's listed position, with a row for each direction of the field.", "The listed frequencies are harmonic, at Γ and transverse, with each degenerate set given once. Stability away from Γ wasn't calculated.", "The remaining notes are on the crystal's structure and ground state.", "The gap in r²SCAN+U may be too narrow, but a U on Mo or W can also open a gap in a crystal that is really a metal.", "r²SCAN+U can choose the wrong magnetic order, or give one to a crystal that really has none."], "caution": "The crystal's structure or ground state is in some doubt; see the notes after the results.", "structure": {"cell": {"a": 5.454, "c": 11.801}, "sites": [["Mg", "2c", "1/3", "2/3", 0.25], ["In", "2b", 0, 0, 0], ["Mo", "2d", "2/3", "1/3", 0.25], ["F", "12i", 0.0101, 0.3722, 0.1595]], "relaxed_in": "r²SCAN+U (U = 2.7 eV on Mo)", "starting_structure": "a calculated one from the Alexandria database"}, "values": {"static_permittivity": 10.4, "electronic_permittivity": 2.46, "ionic_permittivity": 7.94, "refractive_index": 1.57, "principal_refractive_indices": [1.566, 1.57, 1.57], "birefringence": 0.004, "reflectance_below_the_gap": 0.049, "electronic_polarisability_Å3_per_formula_unit": 11.9, "static_permittivity_tensor": [[7.74, 0, 0], [0, 7.74, 0], [0, 0, 15.7]], "electronic_permittivity_tensor": [[2.46, 0, 0], [0, 2.46, 0], [0, 0, 2.45]], "born_charges_e": [{"site": "Mg", "mean": 2.08, "tensor": [[2.28, 0, 0], [0, 2.28, 0], [0, 0, 1.68]]}, {"site": "In", "mean": 1.77, "tensor": [[1.46, -0.09, 0], [0.09, 1.46, 0], [0, 0, 2.39]]}, {"site": "Mo", "mean": 3.21, "tensor": [[3.42, 0, 0], [0, 3.42, 0], [0, 0, 2.8]]}, {"site": "F", "mean": -1.18, "tensor": [[-1.46, 0.01, 0.53], [0.04, -0.93, -0.33], [0.57, -0.3, -1.15]]}], "infrared_active_frequencies_cm-1": [46, 57, 57, 126, 133, 171, 200, 255, 291, 371, 406, 415, 436, 448], "permittivity_that_each_adds": [0.01, 3.96, 2.3, 0.01, 0.05, 0.04, 0.09, 0.04, 0.04, 0.04, 0.4, 0.57, 0.05, 0.32], "other_optical_frequencies_cm-1": [37, 65, 94, 129, 148, 178, 181, 187, 202, 266, 297, 375, 384, 385, 413, 416, 446, 497, 497, 536], "highest_polar_longitudinal_frequency_cm-1": 539}, "ground_state": {"method": "r²SCAN+U", "program": "dft", "energy_above_hull_meV_per_atom": 72, "magnetic_order": "ferromagnetic", "kind_of_order_is_decided_in_this_method": false}, "notes_on_the_results": {"notes": ["Of the 7.94 that the ions add to the mean permittivity, 3.96 comes from the vibration at 57 cm⁻¹ (kinetic energy 66% In, 20% F and 13% Mo) and 2.30 from that at 57 cm⁻¹ (67% In, 18% F and 13% Mo). The polar vibrations' mean frequency, weighted by what each adds and taken over inverse squares, is 64 cm⁻¹.", "The lowest optical vibration's kinetic energy is 50% F and 41% Mo, and the highest one's 61% F, 20% Mo and 19% Mg.", "The structure's symmetry forbids piezoelectricity.", "For comparison, the crystal was relaxed again and calculated wholly in PBEsol, with a U of 4.38 eV on Mo. Its volume there is 0.7% smaller. Its gap on the k-mesh is then 3.63 eV. That gives a mean electronic permittivity of 2.62 and a static one of 9.33, with the lowest vibration at 39 cm⁻¹. That relaxation, and any run in PBEsol with phonons or Berry phases, count in this record's times, but not in its values.", "The remaining notes are on the crystal's structure and ground state.", "The lowest calculated mixture of competing phases rests on the fitted energy of Mo, with which that metal's compounds are usually off by 0.1 eV for each of its atoms, and seldom by over 0.3. Alloys and other metal-rich compounds of Mo are left out in r²SCAN+U, and one of them might lower the mixture.", "The magnetic order is undecided, since the lowest states are too close to rank with confidence.", "The gap depends on the order: in r²SCAN+U and on the same k-points, another state, with opposed spins and no net moment, has a gap that is 0.20 eV wider."]}, "run_times": {"this_property": ["r²SCAN+U finite-difference Γ-point phonons with their ground state (18 atoms, 48 k-points, spin-polarised): 1.7 min on 16 vCPUs (Intel Xeon).", "r²SCAN+U single point with Berry-phase polarisation (18 atoms, 50 k-points, spin-polarised): 8 s on 4 vCPUs (AMD EPYC).", "r²SCAN+U single point with Berry-phase polarisation, 9 runs (18 atoms, 50 k-points, spin-polarised): 11 to 17 s each on 16 vCPUs, summing to 2.1 min.", "HSE06 single point (18 atoms, 12 k-points, spin-polarised): 17 s on 16 vCPUs (AMD EPYC).", "HSE06 DFPT permittivity and Born charges with their ground state (18 atoms, 12 k-points, further k-points of its own for the field's response, spin-polarised): 1.7 min on 32 vCPUs (AMD EPYC).", "PBEsol+U single point (18 atoms, 48 k-points, spin-polarised): 7 s on 4 vCPUs (AMD EPYC).", "PBEsol+U relaxation, 2 runs (18 atoms, spin-polarised): 9 s (48 k-points, 6 steps) and 10 s (196 k-points, 2 steps) on 16 vCPUs (AMD EPYC).", "PBEsol+U single point with band energies, 3 runs (18 atoms, 196 k-points, spin-polarised): from 7 s (bands at 38 k-points) to 15 s (bands at 21 k-points) on 16 vCPUs, summing to 35 s.", "PBEsol+U DFPT Γ-point phonons, permittivity and Born charges with their ground state (18 atoms, 48 k-points, further k-points of its own for the field's response, spin-polarised): 62 s on 16 vCPUs (AMD EPYC).", "Together these used 2.5 vCPU-hours."]}}